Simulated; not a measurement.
{"formula": "SrMg5Ag2", "space_group": "Immm", "property": "orbital make-up of the electronic states", "method": {"name": "r²SCAN, with Löwdin's projections of the states", "program": "our DFT code", "known_error": "In our tests on 61 crystals, our DFT code and VASP agreed within 0.05 eV on a centre and 1 point on a share nine times in ten, but another choice of orbitals often changes a share by 10 to 60% of itself, and typically moves a centre by 0.1 eV, or by 0.3 for an early metal's d and 0.7 for a metal's p."}, "notes": ["Our DFT code projects the states on free atoms' orbitals, made orthogonal by Löwdin's method, and our own script averages over energy, so counts and shares are approximate.", "A shell's centre is the mean energy of the middle 80% of its filled states, over all its element's atoms, and its marks are the means around their 10% and 90% points. Its count includes its share of the bonds, so a formally empty shell has one too.", "Energies are from the Fermi level, and states are counted down to −12 eV. A shell may have gaps between its marks, so its centre is a mean and needn't be a level. Weight in a distant band can pull a mark far out, and the centre too.", "Densities of states are of both spins, and are converged to about 5%, except beside narrow peaks and in dips. Those at the Fermi level are averaged over about 0.1 eV, so beside a steep edge they take in its tail.", "The empty d shell of Sr is projected on for the shares, and not for the counts.", "The d shell of Sr is wide enough to take in part of the neighbours' states, so its weight at the Fermi level can be too high."], "caution": "Some of these results are doubtful; see the notes after them.", "values": {"filled_shells": {"Ag 4d": {"electrons_per_atom": 9.9, "centre_eV": -5.37, "lower_mark_eV": -5.6, "upper_mark_eV": -5.1}}, "states_at_the_fermi_level_per_eV_per_atom": 0.5, "mean_states_per_eV_per_atom_in_ranges_from_the_fermi_level": {"−1.5 to 0 eV": 0.42, "−0.3 to 0 eV": 0.47, "0 to 0.3 eV": 0.49, "0 to 1.5 eV": 0.41}, "shares_at_the_fermi_level_percent": {"Sr 4d": 25, "Ag 4d": 1, "the rest": 74}, "states_at_the_fermi_level_per_eV_per_atom_of_its_element": {"Sr 4d": 0.98, "Ag 4d": 0.029}}, "structure": {"cell": {"a": 4.381, "b": 8.423, "c": 10.61}, "sites": [["Sr", "2a", 0, 0, 0], ["Mg", "2d", 0.5, 0, 0.5], ["Mg", "8l", 0, 0.1854, 0.3426], ["Ag", "4j", 0.5, 0, 0.2437]], "relaxed_in": "r²SCAN", "starting_structure": "a calculated one from the Alexandria database"}, "ground_state": {"method": "r²SCAN", "program": "our DFT code", "energy_above_hull_meV_per_atom": 26, "magnetic_order": "none"}, "notes_on_the_results": {"notes": ["Within 1.5 eV of the Fermi level the density of states, per eV and atom and averaged over about 0.1 eV, is highest (0.51) at −0.50 eV. Within 1.5 eV of the Fermi level it is lowest (0.30) at +1.20 eV.", "The rest of the states lies in shells that aren't named, such as most elements' outer s, or in no orbital, as between the atoms. At the Fermi level it is so large that the named shells are a poor description. Most metals' empty p shells aren't projected on, so their neighbours' counts and shares take in part of that weight."]}, "run_times": {"this_property": ["Our DFT code, r²SCAN single point with density of states, 2 runs (8 atoms, 9×9×9 k-mesh, 17×17×17 k-mesh for the density of states): 38 to 45 s each on 16 vCPUs (AMD EPYC).", "Of these, the runs added for the analysis of the shells (methods run: r²SCAN) used 10 vCPU-minutes.", "Of these, the runs added for the analysis of the Fermi level (methods run: r²SCAN) used 12 vCPU-minutes.", "A calculation may also rest on runs that weren't added for it."]}}